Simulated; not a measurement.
{"material": "ScCu₂Ga on AlSb(110)", "family": "metallic compounds on III–V and II–VI semiconductors", "design": {"semiconductor": "AlSb", "face": "(110)", "contact": "ScCu2Ga"}, "name": "ScCu₂Ga on AlSb(110)", "semiconductor": "AlSb", "semiconductor_face": "(110)", "contact": "ScCu2Ga", "contact_structure": "relaxed from COD 1524876", "contact_space_group": "Fm-3m", "spin": "none, so any magnetic order is left out", "terminating_element": null, "segregated_element": null, "method": "Periodic cells of alternating semiconductor and contact, each with two interfaces and its own orientation of the contact, which takes the strain. The learned potential PET-MAD chose each cell's endings and arrangement. Our DFT code then relaxed all but the semiconductor's middle in r²SCAN (PAW, 480 eV). A barrier joins r²SCAN's Fermi level to the bulk's HSE06 band edges through the electrostatic potential in that middle, with spin–orbit coupling in the valence edge. It and the interface energy are means of the cell's two interfaces. The interface energy is against the bulk semiconductor and the strained contact, whose strain energy is the learned potential's, at the chemical potentials given, which are in the middle of any range that is left free, and against the pure element for any added atoms. That with no reservoir has each cell at the potentials that favour it least, of those that the two crystals allow. A relaxation has settled once its forces are under 0.12 eV/Å and the next step promises under 0.03 eV, or once they are under 0.35 eV/Å and two steps have gained under 0.03 eV.", "check_against_measurements": {"summary": "This method failed its comparison with measurements on such contacts. Against 47 published barriers of cleanly laid contacts on III–V crystals, nearly all pure metals and two on an antimony-covered face, it was 0.30 eV off (root mean square), and 0.19 eV too low on average. The difference between two contacts on one crystal was 0.22 eV off, which is worse than the 0.17 eV of predicting none, though the difference between two semiconductors under one metal did beat that. These compounds, the ordered alloys and interface energies are unchecked. So these values are this method's, and aren't known to be a real contact's.", "properties": {}}, "notes": ["every interface is clean and at 0 K; the search lets the outer 3 to 4 Å of each crystal mix, which for a reactive metal can take up most or all of the contact, as that may be only 11 Å thick", "the search is short and can miss the lowest arrangement, and the barriers have no image lowering or band bending", "the k-mesh is shifted to leave out the zone's centre, so states at a band's very edge aren't sampled; a negative barrier means that the Fermi level lies in the band, and its size is rough", "VASP supplied the band edges' small steps from the k-mesh to the true extrema, and the spin–orbit shift"], "caution": "Some of these results are doubtful; see the notes after them.", "electron_barrier_eV": 0.46, "hole_barrier_eV": 1.11, "hse06_band_gap_eV": 1.57, "interface_energy_J_per_m2": 0.05, "interface_energy_with_no_reservoir_J_per_m2": 0.82, "values_are": "means over the cells", "cells_without_a_result": 0, "barrier_standard_error_eV": 0.14, "barrier_standard_error_is": "from the 0.14 eV by which such a contact's cells usually scatter", "chemical_potentials_against_the_elements_eV": {"Al": -0.27, "Sb": -0.27, "Sc": -0.55, "Cu": -0.27, "Ga": -0.55}, "cells": [{"contact_face": "(110)", "contact_strains_percent": [0.8, 0.8], "area_angstrom2": 54.0, "formula": "Al24Cu25Ga12Sb24Sc17", "electron_barrier_eV": 0.46, "hole_barrier_eV": 1.11, "interface_energy_J_per_m2": 0.05, "rough_electron_barriers_at_the_semiconductors_upper_and_lower_faces_from_the_field_in_its_middle_eV": [0.57, 0.35], "depth_of_the_deepest_atom_whose_bonding_differs_from_the_bulks_angstrom": 4.2, "k_mesh": [4, 4, 1], "largest_force_eV_per_angstrom": 0.086, "relaxation_settled": true, "thickest_mixed_layer_angstrom": 3.1, "contact_atoms": 54, "contact_atoms_over_3.6_angstrom_from_the_semiconductors": 34, "structure_from_the_learned_potential": {"lattice_angstrom": [[4.37, 6.18, 0.0], [-4.37, 6.18, 0.0], [-2.191, 0.486, 40.463]], "species": ["Ga", "Ga", "Sc", "Sc", "Cu", "Cu", "Cu", "Cu", "Al", "Al", "Cu", "Cu", "Sc", "Sc", "Sb", "Sb", "Al", "Sc", "Sc", "Sb", "Sb", "Al", "Sb", "Sb", "Al", "Al", "Al", "Al", "Sb", "Sb", "Al", "Al", "Sb", "Sb", "Al", "Al", "Sb", "Sb", "Al", "Al", "Sb", "Sb", "Al", "Al", "Sb", "Sb", "Al", "Al", "Sb", "Sb", "Sb", "Al", "Al", "Sb", "Al", "Al", "Sb", "Sb", "Sb", "Sb", "Al", "Al", "Sc", "Cu", "Sc", "Sc", "Cu", "Ga", "Ga", "Cu", "Cu", "Cu", "Sc", "Cu", "Cu", "Sc", "Ga", "Ga", "Sc", "Sc", "Cu", "Cu", "Ga", "Ga", "Cu", "Cu", "Sc", "Sc", "Cu", "Cu", "Ga", "Ga", "Cu", "Cu", "Sc", "Sc", "Cu", "Cu", "Ga", "Ga", "Cu", "Cu"], "cartesian_positions_angstrom": [[-2.173, 4.142, -15.452], [2.199, 4.191, -15.519], [2.199, 7.087, -15.426], [-2.17, 7.465, -15.364], [-0.103, 2.724, -15.345], [0.129, 8.904, -15.35], [-0.16, 5.644, -15.318], [0.187, 11.826, -15.321], [0.03, 7.305, -13.424], [0.001, 1.12, -13.423], [-2.172, 5.544, -13.363], [2.199, 8.835, -13.277], [0.395, 4.186, -13.106], [-0.365, 10.364, -13.108], [2.202, 6.282, -12.075], [-2.172, 8.112, -11.948], [-2.176, 4.019, -11.32], [-0.495, 1.767, -10.385], [0.521, 7.942, -10.388], [0.069, 11.015, -9.856], [-0.056, 4.841, -9.857], [2.188, 3.407, -9.666], [2.193, 7.837, -7.804], [-2.18, 7.762, -7.667], [4.341, 6.217, -7.573], [0.041, 6.221, -7.571], [-2.185, 9.27, -5.463], [-2.185, 3.09, -5.463], [0.0, 10.816, -5.463], [0.0, 4.635, -5.463], [0.0, 0.0, -3.278], [0.0, 6.18, -3.278], [-2.185, 7.725, -3.278], [2.185, 7.725, -3.278], [-2.185, 9.27, -1.092], [-2.185, 3.09, -1.092], [0.0, 10.816, -1.092], [0.0, 4.635, -1.092], [0.0, 0.0, 1.092], [0.0, 6.18, 1.092], [-2.185, 7.725, 1.092], [2.185, 7.725, 1.092], [2.185, 3.09, 3.278], [-2.185, 3.09, 3.278], [0.0, 10.816, 3.278], [0.0, 4.635, 3.278], [0.0, 0.0, 5.463], [0.0, 6.18, 5.463], [-2.185, 7.725, 5.463], [2.185, 7.725, 5.463], [-0.0, 10.812, 7.626], [2.153, 9.272, 7.63], [-2.156, 9.271, 7.633], [-0.001, 4.586, 7.65], [0.0, 12.333, 9.801], [-0.001, 6.117, 9.808], [2.154, 7.719, 9.814], [-2.157, 7.721, 9.818], [-0.007, 10.916, 12.01], [-0.006, 4.818, 12.189], [1.334, 2.37, 12.229], [-1.336, 2.363, 12.224], [-0.004, 8.024, 12.362], [-0.0, 0.695, 13.563], [-2.462, 4.663, 14.172], [2.457, 4.667, 14.172], [-0.001, 6.157, 14.423], [2.095, 7.756, 14.42], [-2.095, 7.755, 14.421], [0.002, 3.18, 14.499], [-2.062, 3.18, 16.41], [2.065, 3.182, 16.409], [0.002, 7.963, 16.338], [-2.061, 6.135, 16.422], [2.064, 6.139, 16.424], [0.004, 1.37, 16.367], [0.001, 10.845, 16.515], [0.002, 4.673, 16.489], [2.191, 4.671, 18.624], [-2.183, 4.67, 18.624], [0.003, 3.06, 18.472], [0.002, 9.324, 18.63], [2.185, 7.764, 18.556], [-2.18, 7.763, 18.554], [0.003, 6.29, 18.484], [0.002, 12.369, 18.64], [0.006, 1.579, 20.737], [0.007, 7.766, 20.737], [2.185, 6.261, 20.746], [-2.174, 6.261, 20.746], [0.004, 4.666, 20.66], [0.005, 10.856, 20.814], [2.194, 9.268, 20.753], [-2.183, 9.268, 20.752], [2.192, 4.679, 22.875], [-2.178, 4.679, 22.877], [0.006, 3.155, 22.832], [0.006, 9.26, 22.976], [2.195, 7.761, 22.937], [-2.183, 7.76, 22.935], [0.006, 6.175, 22.802], [0.006, 12.459, 23.004]]}, "structure_relaxed_in_r2scan": {"lattice_angstrom": [[4.37, 6.18, 0.0], [-4.37, 6.18, 0.0], [-2.192, 0.464, 40.471]], "species": ["Ga", "Ga", "Sc", "Sc", "Cu", "Cu", "Cu", "Cu", "Al", "Al", "Cu", "Cu", "Sc", "Sc", "Sb", "Sb", "Al", "Sc", "Sc", "Sb", "Sb", "Al", "Sb", "Sb", "Al", "Al", "Al", "Al", "Sb", "Sb", "Al", "Al", "Sb", "Sb", "Al", "Al", "Sb", "Sb", "Al", "Al", "Sb", "Sb", "Al", "Al", "Sb", "Sb", "Al", "Al", "Sb", "Sb", "Sb", "Al", "Al", "Sb", "Al", "Al", "Sb", "Sb", "Sb", "Sb", "Al", "Al", "Sc", "Cu", "Sc", "Sc", "Cu", "Ga", "Ga", "Cu", "Cu", "Cu", "Sc", "Cu", "Cu", "Sc", "Ga", "Ga", "Sc", "Sc", "Cu", "Cu", "Ga", "Ga", "Cu", "Cu", "Sc", "Sc", "Cu", "Cu", "Ga", "Ga", "Cu", "Cu", "Sc", "Sc", "Cu", "Cu", "Ga", "Ga", "Cu", "Cu"], "cartesian_positions_angstrom": [[-2.173, 4.177, -15.528], [2.197, 4.208, -15.524], [2.197, 7.117, -15.407], [-2.173, 7.493, -15.323], [-0.122, 2.777, -15.312], [0.147, 8.957, -15.313], [-0.159, 5.648, -15.27], [0.183, 11.829, -15.27], [0.042, 7.35, -13.416], [-0.019, 1.169, -13.415], [-2.174, 5.51, -13.362], [2.198, 8.895, -13.356], [0.381, 4.212, -13.055], [-0.36, 10.393, -13.056], [2.196, 6.328, -12.094], [-2.174, 8.157, -12.001], [-2.175, 3.889, -11.295], [-0.459, 1.735, -10.354], [0.479, 7.915, -10.356], [0.083, 10.957, -9.824], [-0.064, 4.779, -9.827], [2.194, 3.41, -9.686], [2.19, 7.828, -7.771], [-2.181, 7.759, -7.67], [4.334, 6.208, -7.585], [0.046, 6.209, -7.585], [-2.185, 9.27, -5.463], [-2.185, 3.09, -5.463], [0.0, 10.816, -5.463], [0.0, 4.635, -5.463], [0.0, 0.0, -3.278], [0.0, 6.18, -3.278], [-2.185, 7.725, -3.278], [2.185, 7.725, -3.278], [-2.185, 9.27, -1.092], [-2.185, 3.09, -1.092], [0.0, 10.816, -1.092], [0.0, 4.635, -1.092], [0.0, 0.0, 1.092], [0.0, 6.18, 1.092], [-2.185, 7.725, 1.092], [2.185, 7.725, 1.092], [2.185, 3.09, 3.278], [-2.185, 3.09, 3.278], [0.0, 10.816, 3.278], [0.0, 4.635, 3.278], [0.0, 0.0, 5.463], [0.0, 6.18, 5.463], [-2.185, 7.725, 5.463], [2.185, 7.725, 5.463], [-0.0, 10.83, 7.624], [2.148, 9.269, 7.646], [-2.148, 9.268, 7.647], [-0.0, 4.58, 7.62], [-0.0, 12.354, 9.819], [-0.001, 6.115, 9.78], [2.149, 7.722, 9.828], [-2.15, 7.722, 9.829], [-0.001, 10.922, 12.001], [-0.002, 4.819, 12.169], [1.334, 2.368, 12.257], [-1.335, 2.367, 12.256], [-0.001, 8.052, 12.411], [-0.0, 0.706, 13.58], [-2.432, 4.679, 14.129], [2.43, 4.68, 14.129], [-0.0, 6.16, 14.404], [2.075, 7.765, 14.433], [-2.075, 7.765, 14.434], [0.0, 3.195, 14.478], [-2.066, 3.203, 16.374], [2.068, 3.204, 16.373], [0.001, 7.93, 16.337], [-2.065, 6.113, 16.411], [2.067, 6.114, 16.412], [0.002, 1.388, 16.336], [0.001, 10.833, 16.525], [0.002, 4.683, 16.498], [2.18, 4.662, 18.603], [-2.175, 4.663, 18.603], [0.002, 3.021, 18.456], [0.003, 9.296, 18.624], [2.189, 7.762, 18.568], [-2.184, 7.761, 18.568], [0.003, 6.308, 18.496], [0.003, 12.392, 18.626], [0.005, 1.594, 20.722], [0.005, 7.764, 20.725], [2.187, 6.228, 20.75], [-2.177, 6.228, 20.75], [0.004, 4.664, 20.677], [0.004, 10.85, 20.811], [2.187, 9.303, 20.774], [-2.177, 9.303, 20.774], [2.187, 4.694, 22.915], [-2.177, 4.694, 22.915], [0.005, 3.127, 22.832], [0.005, 9.218, 22.959], [2.196, 7.769, 22.946], [-2.186, 7.768, 22.946], [0.005, 6.219, 22.807], [0.005, 12.524, 23.003]]}}], "notes_on_the_results": {"notes": ["in its cell the two crystals have mixed, so the interface isn't abrupt: the barrier there is that of the mixed layer found, and not of the contact's own crystal and face, and the interface energy includes the heat of that reaction, as far as this thin cell and short search let it go", "the search could add or remove atoms at the chemical potentials given, as if from a reservoir, and the interface energy includes what that gained; had the two crystals been their only source, with pure elements left over, the same cells would give 0.82 J/m², or less if those elements reacted in turn"]}, "run_times": ["structure search with the learned potential PET-MAD, 3 runs (102 to 155 atoms): 712 to 1,165 s each on 16 vCPUs (AMD EPYC).", "r²SCAN relaxation in our DFT code (102 atoms): 80 s on 16 vCPUs (Intel Xeon).", "r²SCAN single point in our DFT code (102 atoms): 539 s on 16 vCPUs (Intel Xeon)."]}